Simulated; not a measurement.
{"formula": "Ca7Mg3", "space_group": "C2/m", "property": "electric field gradients and quadrupole couplings", "method": {"name": "r²SCAN", "program": "dft", "known_error": "In our tests on 74 crystals, 83 quadrupole couplings of various elements lay typically 10% from the measured ones, and within 25% four times in five, though small ones can be far off."}, "notes": ["The gradients are for atoms at rest. Vzz is the tensor's principal value of largest size. A coupling is the size of eQVzz/h, for the isotope's tabulated quadrupole moment Q (Stone, IAEA, INDC(NDS)-0833, 2021). A site's number counts its element's sites in the structure's order."], "values": {"sites": {"Ca1": {"Vzz_1e21_V_per_m2": -0.67, "asymmetry": 0.17, "isotope": "43Ca", "quadrupole_coupling_size_MHz": 0.657, "highest_NQR_line_MHz": 0.14}, "Ca2": {"Vzz_1e21_V_per_m2": 0.32, "asymmetry": 0.1, "isotope": "43Ca", "quadrupole_coupling_size_MHz": 0.315, "highest_NQR_line_MHz": 0.067}, "Ca3": {"Vzz_1e21_V_per_m2": -0.27, "asymmetry": 0.4, "isotope": "43Ca", "quadrupole_coupling_size_MHz": 0.267, "highest_NQR_line_MHz": 0.056}, "Ca4": {"Vzz_1e21_V_per_m2": 0.37, "asymmetry": 0.23, "isotope": "43Ca", "quadrupole_coupling_size_MHz": 0.368, "highest_NQR_line_MHz": 0.078}, "Mg1": {"Vzz_1e21_V_per_m2": 0.48, "asymmetry": 0.03, "Vzz_axis": "at 55° to its shortest bond (to Ca)", "isotope": "25Mg", "quadrupole_coupling_size_MHz": 2.33, "highest_NQR_line_MHz": 0.699}, "Mg2": {"Vzz_1e21_V_per_m2": 0.54, "asymmetry": 0.7, "Vzz_axis": "at 76° to its shortest bond (to Ca)", "isotope": "25Mg", "quadrupole_coupling_size_MHz": 2.58, "highest_NQR_line_MHz": 0.718}}}, "structure": {"cell": {"a": 18.13, "b": 5.66, "c": 7.26, "beta": 104.49}, "sites": [["Ca", "2a", 0, 0, 0], ["Ca", "4i", 0.2037, 0, 0.6529], ["Ca", "4i", 0.375, 0, 0.1159], ["Ca", "4i", 0.4127, 0, 0.6436], ["Mg", "2c", 0, 0, 0.5], ["Mg", "4i", 0.1927, 0, 0.1708]], "relaxed_in": "r²SCAN", "starting_structure": "a calculated one from the Alexandria database"}, "ground_state": {"method": "r²SCAN", "program": "dft", "energy_above_hull_meV_per_atom": 39, "magnetic_order": "none"}, "notes_on_the_results": {"notes": ["At Ca1, Ca2, Ca3 and Ca4, a coarser mesh of k-points may change the gradient by up to a quarter, or by 0.04 × 10²¹ V/m² where it is small."]}, "run_times": {"this_property": ["r²SCAN single point with electric field gradients, 2 runs (10 atoms): 23 s (1,152 k-points) and 36 s (576 k-points) on 16 vCPUs."]}}